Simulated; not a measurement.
{"formula": "SrThF6", "space_group": "Fm-3m", "property": "band gap", "method": {"name": "HSE06, without phonons or spin–orbit coupling, but for the values that name the coupling", "program": "dft"}, "notes": ["The change that spin–orbit coupling makes to the gap is from HSE06 made self-consistent with it."], "caution": "The crystal's structure or ground state is in some doubt; see the notes after the results.", "values": {"band_gap_eV": 8.69, "gap_type": "indirect", "valence_top_at": "X", "conduction_bottom_at": "Γ", "least_direct_gap_eV": 8.76, "least_direct_gap_at": "Γ", "band_gap_with_spin_orbit_eV": 8.38, "least_direct_gap_with_spin_orbit_eV": 8.43}, "structure": {"cell": {"a": 9.311}, "sites": [["Sr", "4a", 0, 0, 0], ["Th", "4b", 0.5, 0.5, 0.5], ["F", "24e", 0.2596, 0, 0]], "relaxed_in": "r²SCAN", "starting_structure": "a calculated one from the Alexandria database"}, "ground_state": {"method": "r²SCAN", "program": "dft", "energy_above_hull_meV_per_atom": 153, "band_gap_eV": 7.58, "band_gap_with_spin_orbit_eV": 7.3, "magnetic_order": "none"}, "notes_on_the_results": {"notes": ["The remaining notes are on the crystal's structure and ground state.", "The crystal lies 153 meV per atom above another structure of this formula, one from our own calculations in space group Cmmm."], "on_the_method": {"known_error": "In our tests on 19 halides to which it gave over 6 eV, HSE06 was 2 eV narrower than the measured gap on average."}}, "run_times": {"this_property": ["HSE06 single point with band energies (8 atoms, 3×3×3 k-mesh, bands at 5 k-points): 10 s on 16 vCPUs (Intel Xeon).", "HSE06 single point (8 atoms, 16 k-points): 7 s on 16 vCPUs (Intel Xeon).", "HSE06+SOC single point (8 atoms, 16 k-points): 37 s on 16 vCPUs (Intel Xeon).", "Together these used 14 vCPU-minutes."]}}